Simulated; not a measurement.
{"formula": "MgPt5As", "space_group": "P4/mmm", "property": "vacancy", "of": {"defect": "As vacancy", "charge": 0}, "method": {"name": "r²SCAN supercell, relaxed in a fixed cell", "program": "dft", "known_error": "In 25 pure metals the vacancy's energy was 0.3 eV from the measured one on average and up to 1.1 eV off; no alloy or metallic compound was checked, and of magnetic compounds only two oxides, whose O vacancies were 0.3 and 0.9 eV too high."}, "notes": ["It is in a supercell of 56 atoms that repeats every 10.6 Å.", "In the compound the chemical potential of As is at most its element's, and wherever it is lower, the vacancy costs less by as much.", "The values leave out spin–orbit coupling."], "caution": "Some of these results are doubtful; see the notes after them.", "structure": {"cell": {"a": 3.948, "c": 7.126}, "sites": [["Mg", "1a", 0, 0, 0], ["Pt", "1c", 0.5, 0.5, 0], ["Pt", "4i", 0, 0.5, 0.2793], ["As", "1d", 0.5, 0.5, 0.5]], "relaxed_in": "r²SCAN", "starting_structure": "a calculated one from the Materials Project"}, "values": {"formation_energy_with_its_atom_put_in_its_element_eV": 3.36, "the_same_with_no_atom_moved_eV": 3.73, "element_as": "black As (space group Cmce, not its usual form)", "change_of_net_moment_muB": 0.0}, "ground_state": {"method": "r²SCAN", "program": "dft", "energy_above_hull_meV_per_atom": 0, "magnetic_order": "none"}, "notes_on_the_results": {"notes": ["The energy with no atom moved is rough, since it adds the gain by relaxing as found on the relaxation's coarser k-points.", "Relaxing moves the nearest atoms: 8 Pt by 0.11 Å inwards.", "The final run's finer k-points raised the vacancy's energy by 0.17 eV, which is included. A learned potential (PET-OMat) gave DFT its first guess, and found no other low minimum by pushing the atoms around this vacancy."]}, "run_times": {"this_property": ["The learned potential PET-OMat, relaxations of a supercell with a vacancy (55 atoms, 1 defect position): 61 s on 16 vCPUs (AMD EPYC).", "r²SCAN relaxation in a fixed cell, 2 runs (16 k-points, 4 steps): 20 s (56 atoms) and 21 s (55 atoms) on 16 vCPUs (AMD EPYC).", "r²SCAN single point, 3 runs (55 atoms): from 30 s (16 k-points, spin-polarised) to 57 s (192 k-points) on 16 vCPUs (AMD EPYC), summing to 2.0 min.", "r²SCAN single point, 3 runs: from 6 s (7 atoms, 128 k-points) to 49 s (55 atoms, 16 k-points) on 4 vCPUs (AMD EPYC), summing to 72 s.", "Together these used 65 vCPU-minutes.", "Its runs, timed or not, include those on the perfect crystal, but not any shared ones behind its element's energy."]}}